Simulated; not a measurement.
{"formula": "Y3Fe2Ge7", "space_group": "Cmmm", "property": "electric field gradients and quadrupole couplings", "method": {"name": "r²SCAN", "program": "dft", "known_error": "In our tests on 74 crystals, none a known magnet or with a U, 83 quadrupole couplings lay typically 10% from the measured ones, but small ones can be far off, and in four salts with nearly degenerate d orbitals Fe's Mössbauer splittings were mostly 1.6 to 3 times too large."}, "notes": ["The gradients are for atoms at rest. Vzz is the tensor's principal value of largest size. A coupling is the size of eQVzz/h, for the isotope's tabulated quadrupole moment Q (Stone, IAEA, INDC(NDS)-0833, 2021). A site's number counts its element's sites in the structure's order.", "The gradients are those of the magnetic state, whose order, uneven filling of the orbitals or slight distortion can give a site a gradient or an asymmetry that the structure's symmetry forbids. Where it makes a site's atoms differ, the largest is given. An NQR line leaves out the hyperfine field of that order, which would split it.", "The remaining notes are on the crystal's structure and ground state.", "r²SCAN puts the magnetic metals Cr, Fe and Co too low in energy beside many of their compounds, so one that has been made can seem unstable, most of all where that element is among its competing phases.", "r²SCAN can give a metal moments that are too large, or that the real one lacks, and can choose the wrong order."], "caution": "Some of these results are doubtful; see the notes after them.", "structure": {"cell": {"a": 4.212, "b": 25.172, "c": 4.199}, "sites": [["Y", "2a", 0, 0, 0], ["Y", "4j", 0, 0.3155, 0.5], ["Fe", "4i", 0, 0.1276, 0], ["Ge", "2c", 0.5, 0, 0.5], ["Ge", "4i", 0, 0.2195, 0], ["Ge", "4i", 0, 0.4102, 0], ["Ge", "4j", 0, 0.0893, 0.5]], "relaxed_in": "r²SCAN", "starting_structure": "a calculated one from the Alexandria database"}, "values": {"sites": {"Y1": {"Vzz_1e21_V_per_m2": -2.54, "asymmetry": 0.16}, "Y2": {"Vzz_1e21_V_per_m2": -0.39, "asymmetry": 0.1}, "Fe": {"Vzz_1e21_V_per_m2": 1.05, "asymmetry": 0.2}, "Ge1": {"Vzz_1e21_V_per_m2": 11.3, "asymmetry": 0.12, "Vzz_axis": "along b", "isotope": "73Ge", "quadrupole_coupling_size_MHz": 53.6, "highest_NQR_line_MHz": 8.92}, "Ge2": {"Vzz_1e21_V_per_m2": 9.15, "asymmetry": 0.11, "Vzz_axis": "along a", "isotope": "73Ge", "quadrupole_coupling_size_MHz": 43.3, "highest_NQR_line_MHz": 7.22}, "Ge3": {"Vzz_1e21_V_per_m2": 16.4, "asymmetry": 0.55, "Vzz_axis": "along c", "isotope": "73Ge", "quadrupole_coupling_size_MHz": 77.5, "highest_NQR_line_MHz": 12.6}, "Ge4": {"Vzz_1e21_V_per_m2": 17.0, "asymmetry": 0.48, "Vzz_axis": "along a", "isotope": "73Ge", "quadrupole_coupling_size_MHz": 80.5, "highest_NQR_line_MHz": 13.2}}}, "ground_state": {"method": "r²SCAN", "program": "dft", "energy_above_hull_meV_per_atom": 60, "magnetic_order": "antiferromagnetic"}, "notes_on_the_results": {"notes": ["By Löwdin's projections, Ge1's p orbital along the axis of Vzz holds 0.75 electrons, and the two across it 0.93 each on average; Ge3's p orbital along the axis of Vzz holds 0.79 electrons, and the two across it 1.02 each on average; Ge4's p orbital along the axis of Vzz holds 0.78 electrons, and the two across it 1.02 each on average. These counts move charge from anions to cations, so they compare only between sites with like neighbours, and to about 0.03 electron. In our tests such counts followed large changes of a gradient, but not always those of about 10%.", "At Y1, Y2 and Fe, a coarser mesh of k-points may change the gradient by up to a quarter, or by 0.04 × 10²¹ V/m² where it is small."]}, "run_times": {"this_property": ["r²SCAN single point with electric field gradients, 2 runs (24 atoms, spin-polarised): 76 s (240 k-points) and 1.9 min (405 k-points) on 16 vCPUs (AMD EPYC).", "r²SCAN single point (24 atoms, 240 k-points, spin-polarised): 82 s on 16 vCPUs (AMD EPYC).", "Together these used 72 vCPU-minutes."]}}